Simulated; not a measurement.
{"formula": "BaHoCuTe3", "space_group": "Cmcm", "property": "effective masses", "method": {"name": "r²SCAN+rVV10 without spin–orbit coupling or phonons, as the bare bands' conductivity masses, averaged over each edge's carriers at 300 K", "program": "Our DFT code and BoltzTraP2 26.3.1", "known_error": "We have no test with 4f electrons in the core, and in our tests against HSE06 with spin–orbit coupling, r²SCAN's mean masses were 8% off for the electrons of 12 semiconductors and 13% off for the holes of nine, which were mostly too light."}, "notes": ["A carrier's mass is the harmonic mean over directions.", "The distance to the next band is the least at one k-point, among the states within 0.1 eV of the edge.", "Spin–orbit coupling on its heavy atoms can change the masses markedly.", "Real 4f levels, which are left out, can lie within the gap, and then take the place of a band edge.", "Coordinates of k are in the reciprocal axes of the conventional cell.", "The remaining notes are on the crystal's structure and ground state.", "Ho is calculated as trivalent, with its 4f electrons held in the core, so their moment and levels are left out. Its PAW file is pslibrary's, regenerated with an added f projector that was set by agreement with VASP.", "r²SCAN+rVV10 puts Cu's and Ag's filled d levels too high, so such a compound's gap is typically 0.6 to 1.1 eV too narrow, and can close.", "With spin–orbit coupling a gap in r²SCAN+rVV10 is usually too narrow, so it needn't be nearer the real one than the gap without.", "The ground state's values with spin–orbit coupling are our DFT code's without it, plus the changes that VASP finds in r²SCAN, since our DFT code can't add it with our PAW files that hold 4f electrons in the core."], "caution": "The crystal's structure or ground state is in some doubt; see the notes after the results.", "structure": {"cell": {"a": 4.394, "b": 14.782, "c": 11.293}, "sites": [["Ba", "4c", 0, 0.2505, 0.25], ["Ho", "4a", 0, 0, 0], ["Cu", "4c", 0, 0.5332, 0.25], ["Te", "4c", 0, 0.9307, 0.25], ["Te", "8f", 0, 0.3633, 0.56]], "relaxed_in": "r²SCAN+rVV10", "starting_structure": "a calculated one from the Alexandria database"}, "values": {"electron_mass_mₑ": 0.48, "electron_masses_by_direction_mₑ": {"along a": 0.27, "along b": 0.77, "along c": 0.8}, "electron_density_of_states_mass_mₑ": 0.55, "effective_density_of_conduction_states_at_300_K_per_cm3": 1e+19, "conduction_bottom_at": "zone-boundary point k = (0, 1, 0)", "distance_to_the_next_conduction_band_eV": 0.43, "hole_mass_mₑ": 0.46, "hole_masses_by_direction_mₑ": {"along a": 0.26, "along c": 0.68, "along b": 0.82}, "hole_density_of_states_mass_mₑ": 0.51, "effective_density_of_valence_states_at_300_K_per_cm3": 9.3e+18, "valence_top_at": "Γ", "distance_to_the_next_valence_band_eV": 0.01}, "ground_state": {"method": "r²SCAN+rVV10", "program": "our DFT code", "energy_above_hull_meV_per_atom": 0, "magnetic_order_without_4f_moments": "none"}, "notes_on_the_results": {"notes": ["The remaining notes are on the crystal's structure and ground state.", "The ground state's band edges weren't searched for again with spin–orbit coupling, so its gap with that may be too wide."]}, "run_times": {"this_property": ["Our DFT code, r²SCAN+rVV10 single point with band energies, 6 runs (12 atoms, 80 k-points): from 12 s (bands at 40 k-points) to 34 s (bands at 320 k-points) on 16 vCPUs (Intel Xeon), summing to 2.3 min.", "BoltzTraP2, band interpolation and Boltzmann transport (12 atoms, 6 bands, 317 irreducible k-points): 15 s on 4 vCPUs (AMD EPYC).", "Together these used 38 vCPU-minutes."]}}